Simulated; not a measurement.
{"formula": "Zn2FeCr3O8", "space_group": "R-3m", "property": "refractive index and optical absorption", "method": {"name": "r²SCAN+U by independent particles, moved to HSE06's gap, without excitons, local fields, phonons or spin–orbit coupling", "program": "dft", "known_error": "We have no test on magnets, and in our tests on 54 other crystals with direct gaps over 1.2 eV, it missed the refractive index measured below the gap by 3% on average."}, "notes": ["In a magnet one shift for all transitions is crude, and those within an ion's own shell, which colour many such crystals, are missing. Its magnetic order, with its orbitals, has less symmetry than the given structure, and so adds to any difference between polarisations. Domains, or warmth, would average that part out.", "The onsets share the error of HSE06's gap. In our tests on 44 magnetic insulators of 3d metals, HSE06 missed the measured gap, mostly an edge of absorption, by 0.7 eV on average, and was usually too wide.", "The remaining notes are on the crystal's structure and ground state.", "In our tests on oxides, the gap in r²SCAN with a U missed measured ones by 0.5 eV on average, and was about as often too wide as too narrow.", "r²SCAN+U can choose the wrong magnetic order, or give one to a crystal that really has none."], "caution": "Some of these results are doubtful; see the notes after them.", "structure": {"cell": {"a": 5.903, "c": 14.512}, "sites": [["Zn", "6c", 0, 0, 0.3755], ["Fe", "3a", 0, 0, 0], ["Cr", "9d", 0.5, 0, 0.5], ["O", "6c", 0, 0, 0.239], ["O", "18h", 0.1529, 0.8471, 0.0883]], "relaxed_in": "r²SCAN+U (U = 2.5 eV on Fe and 1 eV on Cr)", "starting_structure": "a calculated one from the Materials Project"}, "values": {"refractive_index_at_long_wavelengths": 2.11, "electronic_permittivity": 4.44, "refractive_index_at_589_nm": 2.17, "refractive_index_at_589_nm_by_polarisation": {"across c": 2.17, "along c": 2.18}, "birefringence_at_long_wavelengths": 0.008, "birefringence_at_589_nm": 0.014, "abbe_number": 23, "onset_of_direct_absorption_at_1_per_μm_eV": 3.49, "onset_above_band_gap_eV": 0.11, "onset_of_direct_absorption_at_10_per_μm_eV": 4.54, "direct_absorption_at_589_nm_per_μm": 0, "efficiency_of_an_ideal_solar_cell_0.5_μm_thick_by_direct_absorption_percent": 1.3}, "ground_state": {"method": "r²SCAN+U", "program": "dft", "energy_above_hull_meV_per_atom": 1, "magnetic_order": "antiferromagnetic"}, "notes_on_the_results": {"notes": ["Every transition is moved up by 1.15 eV, which makes the least direct gap 3.37 eV, as in HSE06. That is also its band gap.", "The transition across r²SCAN+U's least direct gap is forbidden or nearly so: its Kane energy 2|p|²/m is under 0.01 eV. The first transition at that point whose mean Kane energy is 1 eV or more lies 2.58 eV higher.", "The polarisations' onsets lie close together: their spread, from where one reaches 1 per μm to where all do, is 0.07 eV.", "Up to 10 eV, the mean ε₂, smoothed, has peaks of 0.73 at 4.1 eV and 6.8 at 7.3 eV.", "The order of its spins splits polarisations that the given structure makes alike, so the spread of the onsets is unsure, and the birefringence may owe something to that order.", "The remaining notes are on the crystal's structure and ground state.", "In its magnetic order, a distortion strains the crystal by up to 0.2% and shifts atoms by up to 0.01 Å, which is averaged out in the structure that is given."]}, "run_times": {"this_property": ["HSE06 single point with band energies (28 atoms, 24 k-points, bands at 6 k-points, spin-polarised): 77 s on 16 vCPUs (AMD EPYC).", "r²SCAN+U single point with independent-particle optics, 2 runs (28 atoms, 150 k-points, spin-polarised): 2.8 min (1 k-point for the optics, 78 empty bands) and 37 min (110 empty bands) on 16 vCPUs (AMD EPYC).", "Together these used 11 vCPU-hours."]}}